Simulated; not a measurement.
{"formula": "Sr2VS4", "space_group": "P2_1/m", "property": "electronic permittivity and Born charges", "method": {"name": "HSE06 perturbation theory, with the ions held, on the structure from r²SCAN+rVV10, in its magnetic order and averaged over that order's domains", "program": "dft", "known_error": "In our tests of HSE06 on 15 magnetic insulators, beside four in which it gave no value or didn't finish, the electronic permittivity was typically 6% from the measured one, and no crystal's mean error was much over 10%, except in two compounds of Eu, whose values were 20 and 51% too high."}, "notes": ["The indices and the reflectance, at normal incidence, hold well below the gap and above the vibrations, and the polarisability is by Clausius and Mossotti's relation. A single permittivity is a mean over directions, and the single index and the reflectance follow from the mean electronic permittivity. The principal indices are listed lowest first, and the birefringence is their spread.", "Tensors have x along a and y in the plane of a and b, and a Born tensor is that of the atom at its site's listed position, with a row for each direction of the field. An element's sites are numbered in the structure's order.", "The structure's stability wasn't tested in HSE06.", "The remaining notes are on the crystal's structure and ground state.", "Without a U, the gap in r²SCAN+rVV10 of a compound with moments on an open d shell can be several times too narrow.", "r²SCAN+rVV10 can choose the wrong magnetic order, or give one to a crystal that really has none."], "caution": "Some of these results are doubtful; see the notes after them.", "values": {"electronic_permittivity": 5.3, "refractive_index": 2.3, "principal_refractive_indices": [2.236, 2.272, 2.398], "birefringence": 0.162, "reflectance_below_the_gap": 0.156, "electronic_polarisability_Å3_per_formula_unit": 24.3, "electronic_permittivity_tensor": [[5.71, 0, 0.17], [0, 5.16, 0], [0.17, 0, 5.04]], "born_charges_e": [{"site": "Sr1", "mean": 2.26, "tensor": [[2.8, 0, -0.8], [0, 2.36, 0], [0, 0, 1.63]]}, {"site": "Sr2", "mean": 2.81, "tensor": [[2.36, 0, 0.61], [0, 2.51, 0], [-0.11, 0, 3.55]]}, {"site": "V", "mean": 3.07, "tensor": [[4.17, 0, 0.49], [0, 2.27, 0], [0.4, 0, 2.78]]}, {"site": "S1", "mean": -2.24, "tensor": [[-3.37, 0, 0.92], [0, -1.28, 0], [1.03, 0, -2.07]]}, {"site": "S2", "mean": -2.06, "tensor": [[-1.81, 0, -0.72], [0, -1.42, 0], [-0.87, 0, -2.95]]}, {"site": "S3", "mean": -1.93, "tensor": [[-2.08, 0.27, -0.25], [0.35, -2.22, 0.13], [-0.22, 0.1, -1.48]]}]}, "structure": {"cell": {"a": 6.691, "b": 6.59, "c": 8.238, "beta": 108.25}, "sites": [["Sr", "2e", 0.2157, 0.25, 0.0496], ["Sr", "2e", 0.2687, 0.25, 0.5687], ["V", "2e", 0.7677, 0.25, 0.1981], ["S", "2e", 0.5789, 0.25, 0.3739], ["S", "2e", 0.6027, 0.25, 0.923], ["S", "4f", 0.0037, 0.0013, 0.7387]], "relaxed_in": "r²SCAN+rVV10", "starting_structure": "a calculated one from the Alexandria database"}, "ground_state": {"method": "r²SCAN+rVV10", "program": "dft", "energy_above_hull_meV_per_atom": 51, "magnetic_order": "antiferromagnetic"}, "notes_on_the_results": {"notes": ["Where the gap without exact exchange is narrow or closed, as it is here, HSE06's electronic permittivity can be far off.", "The remaining notes are on the crystal's structure and ground state.", "In its magnetic order, a distortion strains the crystal by up to 0.5% and shifts atoms by up to 0.04 Å, which is averaged out in the structure that is given."]}, "run_times": {"this_property": ["HSE06 single point (28 atoms, 12 k-points, spin-polarised): 85 s on 16 vCPUs (Intel Xeon).", "HSE06 DFPT permittivity and Born charges with their ground state (28 atoms, 12 k-points, further k-points of its own for the field's response, spin-polarised): 31 min on 32 vCPUs (Intel Xeon).", "Together these used 17 vCPU-hours."]}}